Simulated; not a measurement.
{"formula": "Ga3AlN4", "space_group": "P-43m", "property": "point defect", "of": {"defect": "O on N's site"}, "method": {"name": "r²SCAN supercell at one k-point, searched from several starting structures in PBEsol, corrected for its size, and set against HSE06's band edges", "program": "VASP 6.6.1, with our DFT code for the band edges and the permittivity, and pydefect 0.10.1 for the correction", "known_error": "Twenty donors' levels were 0.15 eV from measured ones on average, but the seven deeper than 0.1 eV were 0.4 off and the worst 1.4; formation energies were 0.5 eV off for Schottky and Frenkel pairs, nearly all in halides, and a like calculation of neutral oxygen vacancies was 0.8 eV off."}, "notes": ["Charges from +1 to −1 were calculated, in a supercell of 72 atoms whose images lie 10.0 Å apart. There, at one mean-value k-point, away from Γ, VASP relaxed nine defect structures with PBEsol, and then, with r²SCAN, the best at each charge that the defect held. A relaxation stops, often at its first step in the second functional, once it is predicted to gain under 4 meV more in the first or 8 meV in the second, and that gain is counted. One that runs out of steps may have up to 50 meV left. The size correction (after Kumagai and Oba) uses a static permittivity of 9.4.", "The remaining notes are on the crystal's structure and ground state.", "The gap in r²SCAN is typically 20 to 30% too narrow, by our tests."], "caution": "Some of these results are doubtful; see the notes after them.", "values": {"host_band_gap_eV": 3.63, "stable_charges": [1, 0], "transition_levels": [{"charges": "+1/0", "above_valence_band_eV": 3.59, "below_conduction_band_eV": 0.04, "kind": "shallow donor"}], "formation_energy_with_fermi_level_at_valence_band_top_eV": {"+1": -1.56, "0": 2.04}, "formation_energy_with_fermi_level_in_mid_gap_eV": 0.26, "growth_for_these_energies": {"favours_the_defect": "most", "chemical_potentials_from_elements_at_0_K_eV": {"O": -4.21, "N": -1.31}, "in_equilibrium_with": ["the phases into which the crystal would decompose, in its place", "elemental Ga", "solid GaN from the Materials Project", "solid Al₂O₃ from the Materials Project"]}}, "structure": {"cell": {"a": 4.466}, "sites": [["Ga", "3c", 0, 0.5, 0.5], ["Al", "1a", 0, 0, 0], ["N", "4e", 0.2447, 0.2447, 0.2447]], "relaxed_in": "r²SCAN", "starting_structure": "a calculated one from the Open Quantum Materials Database"}, "ground_state": {"method": "r²SCAN", "program": "our DFT code", "energy_above_hull_meV_per_atom": 12, "magnetic_order": "none"}, "notes_on_the_results": {"notes": ["Aligned by the mean electrostatic potential, HSE06's valence-band top lies 0.59 eV below r²SCAN's, and its conduction-band bottom 0.24 eV above r²SCAN's, whose gap is 2.80 eV with the supercell's settings. Unless it is said below, a deep level stays put while those edges move, so its depth changes by that edge's shift.", "The level (+1/0) is shallow: no deeper state of its electron was found by a search that began in PBEsol, and a hydrogen-like model with a calculated band mass of 0.23 free-electron masses binds it by roughly 0.035 eV.", "At a charge of +1, it has 1 Al at 1.91 Å and 3 Ga at 2.05 Å, where N had 1 Al at 1.89 Å and 3 Ga at 1.95 Å.", "These energies put the crystal 12 meV per atom above its competing phases of other formulas, which is within the functional's error, so it is taken as level with them, which narrows the chemical potentials' range or fixes them.", "At a charge of −1 the extra electrons spread widely from each of the search's usual starting structures that settled in PBEsol, whose conduction band lies too low. So four distorted starting structures were relaxed again at a k-point where that band lies 0.93 eV higher. The lowest structure that kept those electrons localised was relaxed in r²SCAN at the usual k-point, and kept them there too.", "With the Fermi level at the valence-band top, the formation energy is 6.65 eV at a charge of −1. By these runs that charge is never stable, and in a larger cell the defect may not keep it.", "N₂ and O₂ are taken as no richer than at 1000 K and 1 bar, and all else is at 0 K. With the Fermi level less than 1.56 eV above the valence-band top its energy is below zero, so it would form until it had pushed the Fermi level back.", "Only the nearest neighbours are listed, so longer bonds may be left out. HSE06 often makes so wide a gap too narrow, by a few tenths of an eV or, in the widest, by over 2 eV, so levels may lie further from one edge or both than is given, and one just inside the true gap may be missed. The edges' error also passes into the formation energies of charged states, and of those with a shallow or localised carrier.", "The remaining notes are on the crystal's structure and ground state.", "Another structure of this formula, one from the Materials Project in space group Pm, lies 8 meV per atom below the crystal."]}, "run_times": {"this_property": ["Our DFT code, r²SCAN single point (8 atoms, 5×5×5 k-mesh): 5 s on 4 vCPUs (AMD EPYC).", "Our DFT code, HSE06 single point (8 atoms, 5×5×5 k-mesh): 6 s on 16 vCPUs (AMD EPYC).", "Our DFT code, r²SCAN single point with band energies (8 atoms, 256 k-points, bands at 4 k-points): 6 s on 4 vCPUs (AMD EPYC).", "Our DFT code, r²SCAN DFPT Γ-point phonons, permittivity and Born charges with their ground state (8 atoms, 256 k-points, further k-points of its own for the field's response): 11 s on 16 vCPUs (AMD EPYC).", "pydefect, finite-size charge corrections, 12 runs: 2 to 3 s each on 4 vCPUs (AMD EPYC), summing to 25 s.", "Its runs, timed or not, include those on the perfect crystal, and any on an element, but not those behind its hull of competing phases."]}}